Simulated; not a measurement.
{"formula": "CePt2", "space_group": "Fd-3m", "property": "relaxed structure and formation energy", "method": {"name": "r²SCAN", "program": "our DFT code", "known_error": "On alloys and other crystals with few anions or none in our tests, it missed measured formation enthalpies by 0.05 eV per atom and volumes by 1.5% on average."}, "notes": ["A learned potential took the relaxation's first steps, and DFT finished it. No distortion of lower symmetry was looked for, except any that an order of spins or orbitals brings, so the crystal may be unstable against one.", "The values with spin–orbit coupling rest on a further run, with no atom moved and the spins started along c. All the others leave it out. In our tests on six compounds, our DFT code and VASP differed by 0.01 eV per atom on average in the coupling's effect on the formation energy.", "The hull is built from a list of measured and predicted phases of these elements, in the same method. Most of those were relaxed by a learned potential and then loosely by DFT, which in a few left the potential's cell as it was.", "In our tests the cohesive energies of 22 transition metals missed by 0.4 eV per atom on average, and a compound carries its elements' errors in proportion.", "The states at the Fermi level are averaged over about 0.1 eV.", "The formation energy is relative to fcc Ce and fcc Pt.", "r²SCAN leaves the 4f electron of trivalent Ce at the Fermi level, which can make an insulator a metal. A partly filled 4f shell has several states in r²SCAN, and a calculation can end in one that is up to 0.1 eV per atom above the lowest.", "r²SCAN can give a metal moments that are too large, or that the real one lacks, and can choose the wrong order.", "The moment on Ce is the spin alone, without the orbital moment, which opposes the spin and is usually larger."], "caution": "Some of these results are doubtful; see the notes after them.", "values": {"formation_energy_eV_per_atom": -1.132, "energy_above_hull_meV_per_atom": 0, "cohesive_energy_eV_per_atom": 6.24, "band_gap_eV": 0.0, "states_at_fermi_level_per_eV_per_atom": 0.45, "unenhanced_sommerfeld_coefficient_mJ_per_K2_per_mol_of_atoms": 1.05, "density_g_per_cm3": 15.07, "volume_Å3_per_atom": 19.48, "magnetic_order": "ferromagnetic", "kind_of_order_is_decided_in_this_method": true, "net_moment_μB_per_formula_unit": 1.01, "formation_energy_with_spin_orbit_eV_per_atom": -1.11, "band_gap_with_spin_orbit_eV": 0.0, "states_at_fermi_level_with_spin_orbit_per_eV_per_atom": 0.65, "dimensions_of_bonding": 3, "is_polar": false, "nearest_neighbours_Å": {"Pt–Pt": 2.74, "Ce–Pt": 3.22}, "neighbours": {"Ce": "12 Pt at 3.22 Å and 4 Ce at 3.36 Å", "Pt": "6 Pt at 2.74 Å and 6 Ce at 3.22 Å [icosahedron]"}, "lowest_mixture_of_other_formulas": [{"formula": "Ce3Pt5", "space_group": "P-62m", "share_of_atoms": 0.667, "formation_energy_eV_per_atom": -1.173, "structure_is_by_analogy": true}, {"formula": "CePt3", "space_group": "Pm-3m", "share_of_atoms": 0.333, "formation_energy_eV_per_atom": -1.011, "structure_is_from": "the Materials Project"}], "energy_above_that_mixture_meV_per_atom": -13}, "structure": {"origin_choice": 2, "cell": {"a": 7.761}, "sites": [["Ce", "8a", 0.125, 0.125, 0.125], ["Pt", "16d", 0.5, 0.5, 0.5]], "relaxed_in": "r²SCAN", "before_relaxation": {"source": "a calculated one from the Materials Project", "space_group": "Fd-3m", "origin_choice": 2, "cell": {"a": 7.762}, "sites": [["Ce", "8a", 0.125, 0.125, 0.125], ["Pt", "16d", 0.5, 0.5, 0.5]]}}, "notes_on_the_results": {"notes": ["Another structure of this formula, one built by analogy with a form of ThPt₂, in space group I4/mmm, lies 8 meV per atom above the crystal.", "The relaxed crystal is itself among the listed phases, one from the Materials Project, and the Materials Project or the COD lists a sample in its space group.", "Spin–orbit coupling's change in the states at the Fermi level is so large that it may come from a sharp peak in the density of states, and is then unreliable."]}, "run_times": {"relaxation_and_ground_state": ["Our DFT code, r²SCAN single point, 8 runs (6 atoms): from 8 s (7×7×7 k-mesh, light settings) to 67 s (7×7×7 k-mesh, spin-polarised, light settings) on 4 vCPUs (AMD EPYC), summing to 5.3 min.", "Our DFT code, r²SCAN single point, 6 runs (spin-polarised): from 20 s (12 atoms, 256 k-points, light settings) to 7.2 min (24 atoms, 108 k-points, light settings) on 16 vCPUs (AMD EPYC), summing to 16 min.", "Our DFT code, r²SCAN relaxation (6 atoms, 7×7×7 k-mesh, spin-polarised, 5 steps): 77 s on 4 vCPUs (AMD EPYC).", "Our DFT code, r²SCAN relaxation (12 atoms, 512 k-points, spin-polarised, 6 steps): 5.5 min on 16 vCPUs (AMD EPYC).", "Our DFT code, r²SCAN single point with band energies (6 atoms, 1,024 k-points, bands at 72 k-points, spin-polarised): 66 s on 4 vCPUs (AMD EPYC).", "Our DFT code, r²SCAN single point with density of states (6 atoms, 6×6×6 k-mesh, 12×12×12 k-mesh for the density of states, spin-polarised): 33 s on 4 vCPUs (AMD EPYC).", "Our DFT code, r²SCAN+SOC single point with density of states (6 atoms, 6×6×6 k-mesh, 12×12×12 k-mesh for the density of states): 2.5 min on 16 vCPUs (AMD EPYC).", "Together these used 6.9 vCPU-hours."]}}